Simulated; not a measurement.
{"formula": "Ce2PoO2", "space_group": "I4/mmm", "property": "relaxed structure and formation energy", "method": {"name": "r²SCAN", "program": "our DFT code", "known_error": "On oxides and halides in our tests, it missed measured formation enthalpies by 0.07 eV per atom and volumes by 1% on average."}, "notes": ["One compound that might be among its lowest competing phases, Ce₅Po₃ (structure by analogy, space group Pnma, with 32 atoms in its primitive cell), went uncalculated, so the energy above the hull may be too low.", "A learned potential took the relaxation's first steps, and DFT finished it. No distortion of lower symmetry was looked for, except any that an order of spins or orbitals brings, so the crystal may be unstable against one.", "The values with spin–orbit coupling rest on a further run, with no atom moved and the spins started along c. All the others leave it out. In our tests on six compounds, our DFT code and VASP differed by 0.01 eV per atom on average in the coupling's effect on the formation energy.", "The hull is built from a list of measured and predicted phases of these elements, in the same method. Most of those were relaxed by a learned potential and then loosely by DFT, which in a few left the potential's cell as it was.", "Without spin–orbit coupling, which lowers free atoms of Tl, Pb, Bi and Po, the cohesive energy is too high.", "The density takes Po's mass number as 209.", "Rough estimates, from structures that learned potentials relaxed, put some other structures of this formula higher, and DFT didn't calculate them.", "Nearly all the compounds of Po from which the hull is built are copies of like elements' compounds, so a missing competing phase is likelier than usual.", "r²SCAN leaves the 4f electron of trivalent Ce at the Fermi level, which can make an insulator a metal. A partly filled 4f shell has several states in r²SCAN, and a calculation can end in one that is up to 0.1 eV per atom above the lowest.", "Polonium has no stable isotope, so this crystal is radioactive.", "Beside the open 4f shell of trivalent Ce, Eu or Yb, the gap in r²SCAN usually opens at the 4f levels, and was 4 to 8 times too narrow in our tests on five oxides.", "r²SCAN can choose the wrong magnetic order, or give one to a crystal that really has none.", "The moment on Ce is the spin alone, without the orbital moment, which opposes the spin and is usually larger."], "caution": "Some of these results are doubtful; see the notes after them.", "structure": {"cell": {"a": 4.119, "c": 13.153}, "sites": [["Ce", "4e", 0, 0, 0.3387], ["Po", "2a", 0, 0, 0], ["O", "4d", 0, 0.5, 0.25]], "relaxed_in": "r²SCAN", "before_relaxation": {"source": "a guess, made by putting other elements into another crystal's structure, with its cell estimated from like compounds, by learned potentials and a fit to DFT's volumes", "space_group": "I4/mmm", "cell": {"a": 4.124, "c": 13.01}, "sites": [["Ce", "4e", 0, 0, 0.3422], ["Po", "2a", 0, 0, 0], ["O", "4d", 0, 0.5, 0.25]]}}, "values": {"formation_energy_eV_per_atom": -3.113, "energy_above_hull_meV_per_atom": 0, "cohesive_energy_eV_per_atom": 6.27, "band_gap_eV": 0.37, "gap_is_direct": false, "least_direct_gap_eV": 0.49, "density_g_per_cm3": 7.76, "volume_Å3_per_atom": 22.31, "magnetic_order": "ferromagnetic", "kind_of_order_is_decided_in_this_method": false, "net_moment_μB_per_formula_unit": 2.0, "formation_energy_with_spin_orbit_eV_per_atom": -3.067, "band_gap_with_spin_orbit_eV": 0.31, "dimensions_of_bonding": 3, "is_polar": false, "nearest_neighbours_Å": {"Ce–O": 2.37, "Ce–Po": 3.6}, "neighbours": {"Ce": "4 O at 2.37 Å, 4 Po at 3.60 Å and 4 Ce at 3.73 Å", "Po": "8 Ce at 3.60 Å", "O": "4 Ce at 2.37 Å"}, "lowest_mixture_of_other_formulas": [{"formula": "Ce3PoO4", "space_group": "P4/mmm", "share_of_atoms": 0.8, "formation_energy_eV_per_atom": -3.37, "structure_is_by_analogy": true}, {"formula": "CePo", "space_group": "Fm-3m", "share_of_atoms": 0.2, "formation_energy_eV_per_atom": -1.371, "structure_is_by_analogy": true}], "energy_above_that_mixture_meV_per_atom": -143}, "notes_on_the_results": {"notes": ["Opposed spins lay about as low or lower in the rougher runs, and that order may not have been relaxed in the structure by which parallel spins then gained, so the kind of order isn't decided.", "Through its 4 O, Ce shares edges with 4 Ce, and corners with 4 Ce (Ce–O–Ce 121°). That count leaves out Po.", "The formation energy is relative to fcc Ce, simple cubic Po and O₂ molecules.", "The relaxed crystal is itself among the listed phases, one built by analogy with a form of Ce₂O₂Te.", "A distortion to a lower symmetry strains the crystal by up to 0.5% and shifts atoms by up to 0.03 Å, which is averaged out in the structure that is given. Before that averaging, Ce has 4 O (1 at 2.34, 2 at 2.37 and 1 at 2.38 Å).", "The band gap is indirect, from Γ to the zone-boundary point k = (0, 0, 1). Both edges of the gap belong to the majority spin. The least direct gap within one spin lies at Γ. Here k is in the reciprocal axes of the conventional cell.", "Spin–orbit coupling changes the gap by at most a third, and on average narrows the direct gaps by under a third of the least one, so the bands are taken not to be inverted by it."]}, "run_times": {"relaxation_and_ground_state": ["The learned potential PET-MAD, first guess at the structure, which DFT may not use (5 atoms): 16 s on 4 vCPUs (Intel Xeon).", "Our DFT code, r²SCAN single point, 10 runs: from 12 s (5 atoms, 288 k-points, light settings) to 2.7 min (5 atoms, 336 k-points, spin-polarised) on 4 vCPUs (Intel Xeon), summing to 8.2 min.", "Our DFT code, r²SCAN single point, 8 runs (10 atoms, spin-polarised): from 26 s (144 k-points, light settings) to 3.3 min (200 k-points) on 16 vCPUs, summing to 10 min.", "Our DFT code, r²SCAN relaxation (5 atoms, 400 k-points, spin-polarised, 11 steps): 3.0 min on 4 vCPUs (Intel Xeon).", "Our DFT code, r²SCAN relaxation (10 atoms, 108 k-points, spin-polarised, 9 steps): 3.0 min on 16 vCPUs (Intel Xeon).", "Our DFT code, r²SCAN single point with band energies (5 atoms, 336 k-points, bands at 295 k-points, spin-polarised): 59 s on 16 vCPUs (Intel Xeon).", "Our DFT code, r²SCAN single point with band energies, 2 runs (5 atoms, spin-polarised): 55 s (96 k-points, bands at 17 k-points) and 2.2 min (336 k-points, bands at 10 k-points) on 4 vCPUs (Intel Xeon).", "Our DFT code, r²SCAN+SOC single point with band energies (5 atoms, 96 k-points, bands at 17 k-points): 5.0 min on 4 vCPUs (Intel Xeon).", "Our DFT code, r²SCAN+SOC single point with band energies (5 atoms, 96 k-points, with a search for the band edges over many further k-points): 2.4 min on 16 vCPUs (Intel Xeon).", "Together these used 5.7 vCPU-hours."]}}